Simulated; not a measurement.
{"property": "core-level binding energies and their shifts (XPS)", "surface": "Ru(0001), with a full layer of H in fcc hollows", "species": "SiH2(NHtBu)2 (bis(tert-butylamino)silane), after a reaction on the surface. It has become C8H23N2Si (with H from the slab, bonded to the surface's Ru). Within the slab 3 Ru–H bonds opened.", "structure_from": "r²SCAN+rVV10 in our DFT code relaxed it, after a search with a learned potential. That search was for the whole adsorbate and met this product on the way, so other products may lie lower, and the barrier to it wasn't calculated. In that functional it lies at -1.21 eV from the clean slab and the free adsorbate.", "series": ["Core levels of the products of the adsorption of the disubstituted silanes, SiH2X2, on Ru(0001), with a full layer of H in fcc hollows, changing the group X", "Core levels of the products of the adsorption of SiH2(NHtBu)2 on Ru(0001), changing how the surface is ended"], "slab": "The slab was cut from the bulk crystal, with 4 atomic layers. The lowest 2 are held at the bulk's places. Its pattern was then repeated in a wider cell. Here its cell has 100 Ru, 47 H, Si, 8 C and 2 N in all, on 1.57 nm², which makes 0.63 of the added species per nm².", "definition": "A binding energy is the energy that takes one electron out of that atom's core shell, with the other electrons relaxed and the nuclei held, as in the main line of an X-ray photoelectron spectrum (XPS). It counts from the Fermi level. For a shift from a gas, the clean face's work function is added. A shift is this line less the other, so that a positive one is a higher binding energy. Its initial-state part is the change in the depth of the shell's Kohn–Sham level without a hole, and its final-state part is the rest, which is negative where the hole is better screened. Satellites, multiplets and vibrations are left out.", "method": "Plane-wave PAW DFT in VASP 6.6.1, in r²SCAN, RPBE and PBEsol, all on that one structure, with a cutoff of 450 eV, real-space projectors, Gaussian smearing of 0.15 eV, a shifted 3×3 mesh, and the Coulomb kernel cut off across the vacuum. The PAW files are Ru, H, Si_GW, C and N_GW. Each energy is the difference of two self-consistent total energies, with and without the hole (ΔSCF). The hole is spherical and has no spin, and the rest of the core is frozen. The runs have no spin. The electron goes to the Fermi level. Our own classical correction, for a charge and its mirror image with the calculated dipole, takes out the repulsion of the hole's periodic images. Charges are Bader's, from critic2, and count the hole's own. They're only a rough guide to a shift, since a hole makes its atom's basin swell, and the border between two atoms of one element moves easily. So a species' gain of Bader electrons overstates what the hole draws from the slab, most of all where its atom is bonded to the surface. A bond here is a distance within about 0.4 Å of the sum of two covalent radii. For H that is 0.3 Å, but one of the species' that bridges to the surface stays bonded until it's about a fifth further off than in the free molecule.", "scale": "The calculation gives only differences, so each functional is made to match one measured line of each element, which no shift depends on: Si 2p3/2 at 107.1 eV in SiH4 gas (our estimate from the 107.3 eV that Ozaki et al., 2016 give for Si 2p, which we take for the doublet's centre); N 1s at 405.52 eV in NH3 gas (as given by Jana and Herbert, 2023); C 1s at 290.84 eV in CH4 gas (as given by Wang and Chong, 2025); Ru 3d5/2 at 280 eV from the Fermi level in ruthenium (as given by the X-Ray Data Booklet).", "known_errors": "Our lab check was on faces of metals, clean and with atoms or small molecules. r²SCAN missed 19 measured shifts of the substrate's own top atoms by 0.07 eV on average, or 20% of their mean size (RPBE by 0.06 eV and PBEsol by 0.06 eV), and by 0.1 at most, and had the right sign in 15 of the 15 of 0.2 eV or more. It missed 34 binding energies by 0.20 eV on average, or 0.05% (RPBE by 0.26 eV and PBEsol by 0.27 eV), and by 0.7 at most. In a change of those from one species or surface to another it missed by 0.29 eV, or 23% of the changes' mean size. That met our own marks. It had no case like this one, with such a species on this sort of substrate, so these values' errors may be larger. On the molecules by which we chose the PAW files, r²SCAN's shifts differed on average from those of all-electron PySCF, whose whole core relaxes, by 0.18 eV for Si (7%; 6 molecules; 0.11 eV in the final-state part alone), 0.04 eV for N (1%; 8 molecules; 0.02 eV in the final-state part alone), 0.05 eV for C (1%; 10 molecules; 0.03 eV in the final-state part alone) and 0.34 eV for Ru (5%; 3 molecules; 0.07 eV in the final-state part alone). In tests on Al, Cu or Ru, a line moved by 0.02 eV on average and 0.07 at most with the holes twice as far apart, at the same coverage (6 holes, in PBEsol); by 0.01 eV on average and 0.02 at most with a finer k-mesh (6 holes, in PBEsol); by 0.04 eV on average and 0.14 at most with a cutoff of 600 eV and exact projectors (6 holes, in r²SCAN). At the top of a tall species the holes' distance moved one by 0.11 eV. No thicker slab of a metal was tested. No shift of a surface species from a free molecule was checked against measurements, and such a one also has the error of the face's vacuum level. The lines are for this coverage, and include the field of the species in the other cells. In three PBEsol tests outside metals, a quarter of the coverage moved a line by 0.14 to 0.37 eV, or 14 to 27% of the species' change to the vacuum level. A line also depends on its structure: bonds 0.02 Å shorter moved one molecule's Hf 4f by 0.22 eV.", "substrate": {"about": "Its own lines are of a hole in a supercell of 96 atoms of the bulk crystal, at the slab's calculated lattice. The scales' crystals have lattices of their own, so even a pure metal's line can differ a little from the one that sets its scale.", "binding_energy_eV": {"Ru 3d5/2": {"r²SCAN": 279.99, "RPBE": 280.0, "PBEsol": 279.99}}, "clean_face's_work_function_eV": {"r²SCAN": 5.0, "RPBE": 4.84, "PBEsol": 5.03}, "work_function_with_the_species_in_r²SCAN_eV": 3.45}, "lines": [{"line": "Si 2p3/2", "atom": "Si1", "which_is": "Si in C8H23N2Si, bonded to 2 H and 2 N, and to 2 Ru of the surface", "atoms_like_it_with_itself": 1, "bond_lengths_ang": {"H": [1.66, 1.72], "N": [1.72, 1.93], "surface Ru": [2.34, 2.43]}, "height_over_the_clean_face's_outermost_heavy_atom_ang": 2.2, "binding_energy_eV": {"r²SCAN": 101.26, "RPBE": 101.2, "PBEsol": 101.19}, "shifts": [{"from": "free SiH2(NHtBu)2's Si bonded to 2 H and 2 N", "eV": {"r²SCAN": -0.01, "RPBE": -0.12, "PBEsol": 0.01}, "initial-state_part_in_r²SCAN_eV": 2.84, "final-state_part_in_r²SCAN_eV": -2.85}], "in_r²SCAN": {"bader_charge_without_and_with_the_hole_e": [2.33, 1.45], "species'_gain_of_bader_electrons_with_the_hole": 1.05, "correction_for_the_hole's_images_already_included_eV": -0.01}}, {"line": "N 1s", "atom": "N2", "which_is": "N in C8H23N2Si, bonded to 2 H, C and Si", "atoms_like_it_with_itself": 1, "bond_lengths_ang": {"H": [1.02, 1.03], "C": [1.54], "Si": [1.93]}, "height_over_the_clean_face's_outermost_heavy_atom_ang": 3.2, "binding_energy_eV": {"r²SCAN": 400.88, "RPBE": 400.85, "PBEsol": 400.81}, "shifts": [{"from": "free SiH2(NHtBu)2's N bonded to H, C and Si", "eV": {"r²SCAN": 2.33, "RPBE": 2.21, "PBEsol": 2.18}, "initial-state_part_in_r²SCAN_eV": 4.29, "final-state_part_in_r²SCAN_eV": -1.96}], "in_r²SCAN": {"bader_charge_without_and_with_the_hole_e": [-1.36, -1.33], "species'_gain_of_bader_electrons_with_the_hole": 0.58, "correction_for_the_hole's_images_already_included_eV": -0.05}}, {"line": "C 1s", "atom": "C3", "which_is": "C in C8H23N2Si, bonded to N and 3 C", "atoms_like_it_with_itself": 1, "bond_lengths_ang": {"N": [1.48], "C": [1.53, 1.53, 1.53]}, "height_over_the_clean_face's_outermost_heavy_atom_ang": 4.4, "doubt": "With a hole in every cell the work function is under 2 eV, so the species probably draws too many electrons. In one such test, putting the holes twice as far apart cut those by 30%, and the line by 0.11 eV. The hole draws much of an electron from the slab, although it lies over 4 Å above the surface. That state may be weak in a spectrum, whose main line would then lie higher.", "binding_energy_eV": {"r²SCAN": 286.62, "RPBE": 286.62, "PBEsol": 286.67}, "shifts": [{"from": "free SiH2(NHtBu)2's C bonded to N and 3 C", "eV": {"r²SCAN": 0.22, "RPBE": 0.13, "PBEsol": 0.18}, "initial-state_part_in_r²SCAN_eV": 1.65, "final-state_part_in_r²SCAN_eV": -1.43}], "in_r²SCAN": {"bader_charge_without_and_with_the_hole_e": [0.43, -0.67], "species'_gain_of_bader_electrons_with_the_hole": 0.44, "correction_for_the_hole's_images_already_included_eV": -0.17}}, {"line": "C 1s", "atom": "C4", "which_is": "C in C8H23N2Si, bonded to 3 C and N", "atoms_like_it_with_itself": 1, "bond_lengths_ang": {"C": [1.52, 1.52, 1.53], "N": [1.54]}, "height_over_the_clean_face's_outermost_heavy_atom_ang": 4.2, "doubt": "With a hole in every cell the work function is under 2 eV, so the species probably draws too many electrons. In one such test, putting the holes twice as far apart cut those by 30%, and the line by 0.11 eV. The hole draws much of an electron from the slab, although it lies over 4 Å above the surface. That state may be weak in a spectrum, whose main line would then lie higher.", "binding_energy_eV": {"r²SCAN": 287.28, "RPBE": 287.23, "PBEsol": 287.26}, "shifts": [{"from": "free SiH2(NHtBu)2's C bonded to N and 3 C", "eV": {"r²SCAN": 0.88, "RPBE": 0.74, "PBEsol": 0.78}, "initial-state_part_in_r²SCAN_eV": 2.43, "final-state_part_in_r²SCAN_eV": -1.55}], "in_r²SCAN": {"bader_charge_without_and_with_the_hole_e": [0.3, -0.74], "species'_gain_of_bader_electrons_with_the_hole": 0.5, "correction_for_the_hole's_images_already_included_eV": -0.11}}, {"line": "N 1s", "atom": "N5", "which_is": "N in C8H23N2Si, bonded to H, C and Si", "atoms_like_it_with_itself": 1, "bond_lengths_ang": {"H": [1.02], "C": [1.48], "Si": [1.72]}, "height_over_the_clean_face's_outermost_heavy_atom_ang": 3.5, "binding_energy_eV": {"r²SCAN": 398.51, "RPBE": 398.5, "PBEsol": 398.56}, "shifts": [{"from": "free SiH2(NHtBu)2's N bonded to H, C and Si", "eV": {"r²SCAN": -0.05, "RPBE": -0.15, "PBEsol": -0.07}, "initial-state_part_in_r²SCAN_eV": 1.85, "final-state_part_in_r²SCAN_eV": -1.9}], "in_r²SCAN": {"bader_charge_without_and_with_the_hole_e": [-1.58, -1.39], "species'_gain_of_bader_electrons_with_the_hole": 0.54, "correction_for_the_hole's_images_already_included_eV": -0.08}}, {"line": "C 1s", "atom": "C6", "which_is": "C in C8H23N2Si, bonded to 3 H and C", "atoms_like_it_with_itself": 1, "bond_lengths_ang": {"H": [1.09, 1.09, 1.09], "C": [1.53]}, "height_over_the_clean_face's_outermost_heavy_atom_ang": 3.7, "doubt": "With a hole in every cell the work function is under 2 eV, so the species probably draws too many electrons. In one such test, putting the holes twice as far apart cut those by 30%, and the line by 0.11 eV.", "binding_energy_eV": {"r²SCAN": 284.71, "RPBE": 284.75, "PBEsol": 284.68}, "shifts": [{"from": "free SiH2(NHtBu)2's C bonded to 3 H and C", "eV": {"r²SCAN": -0.45, "RPBE": -0.53, "PBEsol": -0.47}, "initial-state_part_in_r²SCAN_eV": 1.18, "final-state_part_in_r²SCAN_eV": -1.63}], "in_r²SCAN": {"bader_charge_without_and_with_the_hole_e": [0.0, -1.11], "species'_gain_of_bader_electrons_with_the_hole": 0.35, "correction_for_the_hole's_images_already_included_eV": -0.11}}, {"line": "C 1s", "atom": "C7", "which_is": "C in C8H23N2Si, bonded to 3 H and C", "atoms_like_it_with_itself": 5, "bond_lengths_ang": {"H": [1.09, 1.09, 1.09], "C": [1.52]}, "height_over_the_clean_face's_outermost_heavy_atom_ang": 3.9, "doubt": "With a hole in every cell the work function is under 2 eV, so the species probably draws too many electrons. In one such test, putting the holes twice as far apart cut those by 30%, and the line by 0.11 eV.", "binding_energy_eV": {"r²SCAN": 285.35, "RPBE": 285.37, "PBEsol": 285.27}, "shifts": [{"from": "free SiH2(NHtBu)2's C bonded to 3 H and C", "eV": {"r²SCAN": 0.19, "RPBE": 0.09, "PBEsol": 0.12}, "initial-state_part_in_r²SCAN_eV": 1.76, "final-state_part_in_r²SCAN_eV": -1.57}], "in_r²SCAN": {"bader_charge_without_and_with_the_hole_e": [0.03, -1.12], "species'_gain_of_bader_electrons_with_the_hole": 0.4, "range_of_the_like_atoms'_initial-state_shifts_from_this_one_eV": [-0.18, 0.36], "correction_for_the_hole's_images_already_included_eV": -0.11}}, {"line": "Ru 3d5/2", "atom": "Ru8", "which_is": "surface Ru bonded to 3 H and 9 Ru, and to Si of the species", "atoms_like_it_with_itself": 2, "bond_lengths_ang": {"H": [1.66, 1.84, 1.85], "Ru": "2.70 to 2.88", "species Si": [2.34]}, "height_over_the_clean_face's_outermost_heavy_atom_ang": 0.3, "binding_energy_eV": {"r²SCAN": 280.01, "RPBE": 280.0, "PBEsol": 279.95}, "shifts": [{"from": "the substrate's own line", "eV": {"r²SCAN": 0.02, "RPBE": 0.0, "PBEsol": -0.04}, "initial-state_part_in_r²SCAN_eV": -0.11, "final-state_part_in_r²SCAN_eV": 0.13}], "in_r²SCAN": {"bader_charge_without_and_with_the_hole_e": [-0.03, -0.31], "correction_for_the_hole's_images_already_included_eV": 0.0}}, {"line": "Ru 3d5/2", "atom": "Ru9", "which_is": "surface Ru bonded to 2 H and 9 Ru", "atoms_like_it_with_itself": 1, "bond_lengths_ang": {"H": [1.87, 1.88], "Ru": "2.59 to 2.71"}, "height_over_the_clean_face's_outermost_heavy_atom_ang": 0.0, "binding_energy_eV": {"r²SCAN": 279.65, "RPBE": 279.68, "PBEsol": 279.67}, "shifts": [{"from": "the substrate's own line", "eV": {"r²SCAN": -0.35, "RPBE": -0.32, "PBEsol": -0.33}, "initial-state_part_in_r²SCAN_eV": -0.27, "final-state_part_in_r²SCAN_eV": -0.08}], "in_r²SCAN": {"bader_charge_without_and_with_the_hole_e": [0.08, -0.23], "correction_for_the_hole's_images_already_included_eV": 0.0}}], "agreement_of_the_functionals": {"shifts_whose_sign_they_agree_on": 5, "shifts_whose_sign_they_disagree_on": 0, "other_shifts_within_0.1_eV_of_zero_in_one_or_more": 4, "their_mean_span": "0.10 eV, or 20% of the shifts' mean size"}, "clean_face's_top_atoms'_binding_energies_in_r²SCAN_eV": ["Ru bonded to 3 H and 9 Ru, 0.0 Å deep: 279.77", "Ru bonded to 12 Ru, 2.1 Å deep: 280.10"], "structure": {"about": "In Å, with z along the outward normal. The atoms with lines are numbered, and the rest of the species and the slab's nearest atoms follow.", "cell_ang": [[13.485, 0.0, 0.0], [-6.743, 11.678, 0.0], [0.0, 0.0, 23.0]], "atoms": ["Si1 0.00 0.00 0.00", "N2 -1.38 0.93 0.98", "C3 1.97 -0.07 2.17", "C4 -2.37 0.34 2.01", "N5 0.95 -0.66 1.28", "C6 3.36 -0.12 1.53", "C7 -2.70 -1.10 1.65", "Ru8 -0.59 -1.23 -1.90", "Ru9 -1.90 1.11 -2.23", "H -1.95 1.33 0.22", "H -0.81 -1.50 -0.28", "H 0.82 1.41 -0.31", "C -3.62 1.21 1.94", "C -1.73 0.41 3.38", "H -4.33 0.87 2.69", "H -3.38 2.26 2.14", "H -4.10 1.14 0.96", "H -1.82 -1.74 1.72", "H -3.44 -1.47 2.36", "H -3.12 -1.19 0.65", "H -2.43 0.00 4.12", "H -1.51 1.44 3.67", "H -0.82 -0.18 3.42", "H -0.94 1.75 1.42", "C 1.63 1.38 2.49", "C 1.99 -0.90 3.46", "H 3.60 -1.14 1.21", "H 3.40 0.52 0.65", "H 4.12 0.21 2.24", "H 1.61 1.99 1.58", "H 0.68 1.48 3.02", "H 2.41 1.80 3.13", "H 2.24 -1.94 3.24", "H 1.03 -0.88 3.97", "H 2.76 -0.51 4.15", "H 1.19 -1.63 1.08", "H -2.07 -2.10 -1.20", "Ru 0.77 1.16 -1.99", "H 0.80 2.91 -1.17", "H 0.87 -2.10 -1.20", "H -3.25 0.33 -1.20", "H -1.89 2.68 -1.19", "H 2.24 0.31 -1.24", "H 4.86 0.33 -1.18", "H -4.62 -2.00 -1.17", "H 3.51 -2.01 -1.16", "Ru -3.24 1.88 -4.31", "Ru -0.55 1.88 -4.31", "Ru -1.88 -0.45 -4.30", "H -4.60 2.67 -1.17", "Ru -3.28 -1.23 -2.23", "Ru -4.61 1.12 -2.22", "Ru -0.56 3.47 -2.22", "Ru -3.26 3.45 -2.21", "Ru -1.92 -3.59 -2.22", "Ru 0.81 -3.59 -2.21", "Ru 2.18 -1.25 -2.21", "H 3.48 2.67 -1.17", "Ru -0.55 -2.77 -4.31", "Ru 0.78 -0.44 -4.30"]}, "run_times": ["the ground state of a slab in VASP, in PBEsol and then RPBE and then r²SCAN (158 atoms): 4,098 s on 16 vCPUs (AMD EPYC).", "a core hole of a slab in VASP, in PBEsol and then RPBE and then r²SCAN, 9 runs (158 atoms): 3,713 to 8,192 s each on 16 vCPUs (AMD EPYC, Intel Xeon)."]}